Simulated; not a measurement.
{"property": "binding of a point defect to a dislocation", "host": "C", "host_structure": "diamond-cubic", "dislocation": "30° Shockley partial", "burgers_vector": "1/6⟨112⟩, 1.45 Å long", "line": "⟨110⟩", "glide_plane": "{111}", "form": "glide set, with its core atoms paired along the line", "defect": "Co in place of C", "series": ["Substitutes for C, and its vacancy, at the 30° Shockley partial in diamond, by defect", "Co in place of C at the dislocations of diamond, by dislocation", "Substitutional Co at the 30° Shockley partial in diamond-cubic elements, by host"], "definition": "The defect's energy in the perfect crystal less that at its best place found at the core, each over the same cell without it, so that a positive value means attraction. The defect is defined by the atoms added and removed, and may take any shape. The main value has the Fermi level at the middle of each method's own gap, and on each side the charge that HSE06 makes stable there, among those found. The cores' own bands keep their filling.", "cell": "A periodic cell of 576 atoms, 10.1 Å long along the line, has two straight dislocations of opposite sign, joined by a ribbon of intrinsic stacking fault. Each lies 11 Å from the nearest other, and the cell was strained to cancel its mean stress, except along the line. One dislocation takes the defect.", "method": "Plane-wave PAW DFT in our DFT code, at 0 K, with no vibrations or spin–orbit coupling. Every run has a cutoff of 330 eV (the middle of its fade, and below the program's default for many elements) and Gaussian smearing of 0.01 eV. r²SCAN relaxed the structures, at its own lattice. The values in HSE06 and a dielectric-dependent r²SCAN hybrid (17.3% exact exchange, which is 1/ε∞ in r²SCAN) are single points on those. Each supercell's energy follows our DFT code's search for lower electronic states, magnetic ones included. The reference is a perfect supercell of 576 atoms with the same length along the line. Forces are under 0.02 eV/Å, at the k-point (¼, ¼, ¼). Charged cells have Kumagai and Oba's correction, with r²SCAN's static permittivity (a mean of 5.8), and the two cells are aligned by the potential at the atoms farthest from the cores. A charge counts only where our own test finds its carriers bound to the defect, and not spread through the cell or along a core. A carrier that only a hybrid's own relaxation would trap is missed.", "search": "At the core the learned potential PET-OMat made 79 relaxations, from unlike sites and from random leaps. At each charge of the main search another learned potential relaxed 56 starts. DFT relaxed 13 structures: the lowest of those and some sites picked for their strain or bonding, and at other charges its own lowest. The perfect crystal was searched likewise, with 5 in DFT.", "known_errors": "This kind of calculation missed its small check against measurements. In Si, r²SCAN binds neutral O 44% and neutral B 90% more strongly than measured, and neutral Au 53% more weakly, though measurements average over sites. A weaker check of sites, mostly against images of nitride alloys, passed with 9 of 10: in eight cases in GaN, AlN and diamond (four from one experiment) r²SCAN puts the solute on the observed side of the core, as its size alone would, and in GaN it picks the dislocation that gathers more Al, but not the one that gathers more Mg. Binding energies in other hosts, and the charge levels, are unchecked. In 15 repeats, a cell with 1.8 times the atoms changed r²SCAN's binding by 0.025 eV (3%) on average, and by up to 0.08 eV (20%) for a charged dopant in GaAs. In 5, a longer line changed it by 0.016 eV (1%) on average. In 29 random cases, two searches from different seeds, one twice as wide and neither with exchanges of atoms, gave main values within 0.05 eV in 25. For a vacancy and an interstitial in SiC they differed by 0.6 and 0.7 eV (19 and 66%). In 6 cases the energy at some charge differed by over 0.1 eV, so the other charges and the levels are less sure. On 67 bindings in 14 semiconductors, r²SCAN in VASP differed by 0.024 eV (2%) on average, and at most by 0.18 eV (43%), for Cu in InP. That leaves out five in which VASP ended in another spin state, and those in which it gave no value. In 58 tests of r²SCAN, PBEsol and RPBE on small cells, these settings gave forces within 0.5% of those at 600 eV with the default cores.", "charge": {"at_the_core": -1, "in_the_perfect_crystal": 0}, "binding_energy_eV": {"r²SCAN": 2.52, "HSE06": 2.68, "dielectric-dependent r²SCAN hybrid": 2.71}, "agreement": "All find attraction. They span 0.19 eV, or 7% of their mean size.", "by_charge": {"+1": {"r²SCAN at the core": "4 C at 1.71–1.83 Å, 0.0 μB", "r²SCAN in the perfect crystal": "4 C at 1.74 Å, 0.0 μB", "binding_eV": {"r²SCAN": 1.55, "HSE06": 1.51}}, "0": {"r²SCAN at the core": "4 C at 1.72–1.82 Å, 1.0 μB", "r²SCAN in the perfect crystal": "4 C at 1.73–1.75 Å, 1.0 μB", "binding_eV": {"r²SCAN": 2.48, "HSE06": 2.53}}, "−1": {"r²SCAN at the core": "4 C at 1.74–1.84 Å, 0.0 μB", "r²SCAN in the perfect crystal": "4 C at 1.75 Å, 2.0 μB", "binding_eV": {"r²SCAN": 3.29, "HSE06": 3.3}}, "−2": {"r²SCAN at the core": "4 C at 1.75–1.88 Å, 1.0 μB, but not stable while the clean core is neutral, so the core itself may hold these carriers", "r²SCAN in the perfect crystal": "4 C at 1.76–1.77 Å, 3.0 μB"}}, "charge_levels": {"about": "Transitions between the charges that count, in eV above the perfect crystal's valence edge, so with no shallow, hydrogen-like ones. HSE06 has only the charges that r²SCAN makes stable in or near its gap, at the core or in the crystal. The core's are given only within the window in which the clean core stays neutral, as judged by the clean array's bands and by opening a bond to trap two carriers. Here it's narrowed by a deeper trap, which separate runs found by relaxing a guest's charged form without the guest.", "r²SCAN": {"crystal's_gap": 4.38, "in_the_perfect_crystal": {"+1/0": 1.6, "0/−1": 2.96, "−1/−2": 4.2}, "window": [0.07, 3.77], "at_the_core": {"+1/0": 0.67, "0/−1": 2.15}, "binding_eV_with_the_Fermi_level_at_the_window's_ends": [1.55, 3.29]}, "HSE06": {"crystal's_gap": 5.29, "in_the_perfect_crystal": {"+1/0": 1.86, "0/−1": 3.27, "−1/−2": 4.59}, "window": [0.07, 4.58], "at_the_core": {"+1/0": 0.84, "0/−1": 2.5}, "binding_eV_with_the_Fermi_level_at_the_window's_ends": [1.51, 3.3]}}, "by_place": {"about": "r²SCAN's binding at each unlike place that it relaxed, with the charge 0 there and in the perfect crystal.", "columns": ["x from the core's middle (Å)", "y", "the clean site's volume (% over the crystal's)", "nearest atoms", "binding (eV)"], "rows": [[-0.2, -1.7, 8.4, "4 C at 1.72–1.82 Å", 2.48], [-0.2, -1.7, 7.0, "4 C at 1.71–1.82 Å", 2.45], [1.9, 0.6, -2.7, "5 C at 1.74–2.01 Å", 2.27], [1.2, 0.3, 9.7, "4 C at 1.74–1.87 Å", 1.8], [0.0, 0.7, 4.5, "5 C at 1.70–2.08 Å", 1.48], [-0.4, 2.6, -6.0, "5 C at 1.73–2.15 Å", 0.75], [5.3, 6.4, 0.0, "4 C at 1.73–1.75 Å", 0.03, "between the dislocations"]]}, "structures_in_r²SCAN": {"about": "Of the main states. Atoms are given in Å from the guest, with z along the line, and at the core y normal to {111}. The crystal's nearest neighbours are 1.54 Å apart. A Löwdin charge depends on its basis, and suits only a comparison of the two places.", "clean_core": {"period_ang": 5.03, "in_5.03_ang_of_line": {"rings_of_3_4_5_or_7_atoms": {"5": 3}, "atoms_without_their_four_usual_neighbours": {}}, "shortest_and_longest_bonds_ang": {"C–C": [1.47, 1.71]}, "least_and_greatest_bond_angle_deg": [91, 125]}, "at_the_core": {"ang_from_the_core's_middle": 1.6, "side": "away from the extra half-plane (stretched)", "clean_site's_Voronoi_volume_percent_over_the_crystal's": 7.0, "clean_site's_neighbours": {"C": 4}, "electron's_potential_energy_at_the_clean_site_over_the_far_atoms'_eV": -0.22, "nearest_atoms": "4 C at 1.74–1.84 Å", "ang_off_its_site": 0.33, "host_atoms_that_moved_over_0.3_bonds": 0, "Lowdin_charge_e": 0.81, "moment_added_to_the_cell_muB": 0.0, "charge_correction_eV": 0.2, "atoms": ["Co 0.00 0.00 0.00", "C -0.98 0.33 1.40", "C 1.64 0.32 0.60", "C -1.16 0.38 -1.32", "C -0.14 -1.82 0.24", "C 2.15 -0.25 -0.74", "C -0.23 -0.17 -2.33", "C -1.06 1.86 1.09", "C 1.35 0.31 -2.01", "C 0.26 2.47 0.51", "C 1.63 1.85 0.70", "C 0.59 -2.30 -0.97", "C -1.18 1.89 -1.40", "C -0.16 -0.18 2.72", "C -2.42 -0.22 1.32", "C 0.19 2.48 -1.20"]}, "in_the_perfect_crystal": {"nearest_atoms": "4 C at 1.73–1.75 Å", "ang_off_its_site": 0.1, "host_atoms_that_moved_over_0.3_bonds": 0, "Lowdin_charge_e": 0.88, "moment_added_to_the_cell_muB": 1.0, "guest's_Hirshfeld_moment_muB": 0.5, "relaxation_volume_from_the_cell's_pressure_ang3": 7.9, "atoms": ["Co 0.00 0.00 0.00", "C 0.79 -0.71 1.36", "C -0.07 1.73 -0.11", "C 0.76 -0.63 -1.44", "C -1.63 -0.63 -0.07", "C -0.03 -0.08 2.48", "C 1.42 2.03 -0.08", "C -0.78 2.04 1.19", "C 2.17 -0.08 1.21", "C -2.24 -0.07 1.20", "C 2.16 -0.07 -1.34", "C -0.78 2.06 -1.36", "C 0.71 -2.18 1.23", "C -0.03 -0.06 -2.60", "C -2.24 -0.06 -1.34", "C -1.51 -2.14 -0.07", "C 0.70 -2.14 -1.34"]}}, "run_times": ["r²SCAN relaxation of the host alone in the dipole's cell, with a search for lower electronic states, in our DFT code (576 atoms): 303 s on 8 vCPUs (AMD EPYC).", "a search of a defect's sites and shapes, with the learned potential PET-OMat, 2 runs (576 atoms): 329 to 418 s each on 16 vCPUs (AMD EPYC, Intel Xeon).", "r²SCAN relaxation of the defect in the dipole's cell, with a search for lower electronic states, in our DFT code, 13 runs (576 atoms): 22 to 61 s each on one H100.", "relaxations with a learned potential, and not DFT, 8 runs (576 atoms): 8 to 25 s each on one shared H100.", "HSE06 single point of the defect in the dipole's cell, with a search for lower electronic states, in our DFT code, 4 runs (576 atoms): 43 to 56 s each on one H100.", "HSE06 single point of the host alone in the dipole's cell, with a search for lower electronic states, in our DFT code (576 atoms): 27 s on one H200.", "r²SCAN relaxation of carriers that the clean core traps, in the dipole's cell, with a search for lower electronic states, in our DFT code, 2 runs (576 atoms): 332 to 744 s each on 8 vCPUs (AMD EPYC).", "dielectric-dependent r²SCAN hybrid single point of the defect in the dipole's cell, with a search for lower electronic states, in our DFT code (576 atoms): 63 s on one H100.", "dielectric-dependent r²SCAN hybrid single point of the host alone in the dipole's cell, with a search for lower electronic states, in our DFT code (576 atoms): 30 s on one H200.", "r²SCAN relaxation of the host alone in the perfect supercell, with a search for lower electronic states, in our DFT code (576 atoms): 261 s on 8 vCPUs (AMD EPYC).", "r²SCAN relaxation of the defect in the perfect supercell, with a search for lower electronic states, in our DFT code, 5 runs (576 atoms): 18 to 27 s each on one H100.", "HSE06 single point of the defect in the perfect supercell, with a search for lower electronic states, in our DFT code, 4 runs (576 atoms): 28 to 58 s each on one H100.", "HSE06 single point of the host alone in the perfect supercell, with a search for lower electronic states, in our DFT code (576 atoms): 25 s on one H200.", "dielectric-dependent r²SCAN hybrid single point of the defect in the perfect supercell, with a search for lower electronic states, in our DFT code (576 atoms): 57 s on one H100.", "dielectric-dependent r²SCAN hybrid single point of the host alone in the perfect supercell, with a search for lower electronic states, in our DFT code (576 atoms): 42 s on one H200."]}